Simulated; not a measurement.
{"formula": "Ba3H5Br", "space_group": "Cmcm", "property": "relaxed structure and formation energy", "method": {"name": "r²SCAN", "program": "dft", "known_error": "On compounds other than oxides and halides in our tests, it missed measured formation enthalpies by 0.06 eV per atom and volumes by 1.6% on average. Its competing phases and elements may have used any of our builds. Put on one zero, their energies agreed within 0.13 meV per atom in nine of ten, but about one magnetic run in fifty ended in another state."}, "notes": ["A learned potential took the relaxation's first steps, and DFT finished it. No distortion of lower symmetry was looked for, except any that an order of spins or orbitals brings, so the crystal may be unstable against one.", "The hull is built from a list of measured and predicted phases of these elements, in the same method. Most of those were relaxed by a learned potential and then loosely by DFT, which in a few left the potential's cell as it was.", "The formation energy leaves out zero-point energy, which matters with so much hydrogen.", "A label such as Ba1 counts that element's sites, in the structure's order.", "The formation energy is relative to bcc Ba, H₂ molecules and solid Br₂.", "Our list of phases has no other structure of this formula, so none was compared.", "The gap in r²SCAN is typically 20 to 30% too narrow, by our tests."], "values": {"formation_energy_eV_per_atom": -0.968, "energy_above_hull_meV_per_atom": 23, "cohesive_energy_eV_per_atom": 3.09, "band_gap_eV": 3.05, "gap_is_direct": false, "least_direct_gap_eV": 3.25, "density_g_per_cm3": 4.35, "volume_Å3_per_atom": 21.06, "magnetic_order": "none", "dimensions_of_bonding": 3, "is_polar": false, "nearest_neighbours_Å": {"Ba–H": 2.6, "Ba–Br": 3.44}, "neighbours": {"Ba1": "6 H (4 at 2.63 and 2 at 2.70 Å) and 3 Br (1 at 3.83 and 2 at 3.87 Å)", "Ba2": "7 H at 2.60 to 2.81 Å and 2 Br at 3.44 Å (Br–Ba–Br 77°)", "H1": "4 Ba at 2.81 Å", "H2": "4 Ba (1 at 2.62, 1 at 2.70 and 2 at 2.71 Å)", "H3": "4 Ba (1 at 2.60, 2 at 2.63 and 1 at 2.66 Å)", "Br": "7 Ba (4 at 3.44, 1 at 3.83 and 2 at 3.87 Å)"}, "shortest_distances_of_other_pairs_Å": {"Ba–Ba": 3.64}, "lowest_mixture_of_other_formulas": [{"formula": "Ba7H12Br2", "space_group": "P-6", "share_of_atoms": 0.778, "formation_energy_eV_per_atom": -0.942, "structure_is_by_analogy": true}, {"formula": "Ba2H3Br", "space_group": "P-3m1", "share_of_atoms": 0.222, "formation_energy_eV_per_atom": -1.163}], "energy_above_that_mixture_meV_per_atom": 23}, "structure": {"cell": {"a": 4.29, "b": 14.1, "c": 12.536}, "sites": [["Ba", "4c", 0, 0.0958, 0.25], ["Ba", "8f", 0, 0.377, 0.0434], ["H", "4a", 0, 0, 0], ["H", "8f", 0, 0.192, 0.0637], ["H", "8f", 0, 0.4569, 0.6434], ["Br", "4c", 0, 0.8244, 0.25]], "relaxed_in": "r²SCAN", "before_relaxation": {"source": "a calculated one from the Alexandria database", "space_group": "Cmcm", "cell": {"a": 4.298, "b": 14.148, "c": 12.535}, "sites": [["Ba", "4c", 0, 0.0946, 0.25], ["Ba", "8f", 0, 0.3764, 0.0433], ["H", "4a", 0, 0, 0], ["H", "8f", 0, 0.1913, 0.0644], ["H", "8f", 0, 0.4577, 0.6432], ["Br", "4c", 0, 0.8249, 0.25]]}}, "notes_on_the_results": {"notes": ["Through its 6 H and 3 Br, Ba1 shares faces with 4 Ba, edges with 8 Ba, and corners with 8 Ba. Through its 7 H and 2 Br, Ba2 shares faces with 4 Ba, edges with 7 Ba, and corners with 6 Ba.", "The relaxed crystal is itself among the listed phases, one from Alexandria.", "No moments survive from a start with parallel spins.", "The band gap is indirect, from the zone-boundary point k = (0, 1, 0) to a point near k = (0.31, 0.02, 0.01). The least direct gap lies at the zone-boundary point k = (0, 1, 0). Here k is in the reciprocal axes of the conventional cell."]}, "run_times": {"relaxation_and_ground_state": ["The learned potential PET-MAD, first guess at the structure, which DFT may not use (18 atoms): 16 s on 4 vCPUs (AMD EPYC).", "r²SCAN single point, 2 runs (18 atoms): 14 s (24 k-points, spin-polarised) and 17 s (108 k-points) on 4 vCPUs (Intel Xeon).", "r²SCAN relaxation (18 atoms, 24 k-points, 5 steps): 23 s on 4 vCPUs (Intel Xeon).", "r²SCAN single point with band energies (18 atoms, 24 k-points, bands at 58 k-points): 20 s on 16 vCPUs (Intel Xeon).", "r²SCAN single point with band energies, 2 runs (18 atoms, 24 k-points): 15 s (bands at 17 k-points) and 16 s (bands at 21 k-points) on 4 vCPUs (Intel Xeon).", "Together these used 12 vCPU-minutes."]}}